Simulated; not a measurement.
{"formula": "Na2BiAsSe4", "space_group": "P2/m", "property": "refractive index and optical absorption", "method": {"name": "r²SCAN+rVV10 by independent particles, moved to HSE06's gap, without excitons, local fields, phonons or spin–orbit coupling", "program": "dft", "known_error": "In our tests on 54 crystals with direct gaps over 1.2 eV, it missed the refractive index measured below the gap by 3% on average, while Abbe numbers were about a quarter too high, and absorption near the edge was often only half the measured."}, "notes": ["If p, d or f levels of Bi form a band edge, spin–orbit coupling mixes them, which can brighten a weak or forbidden transition, though not one that parity forbids, and can shrink the spread between polarisations.", "The onsets share the error of HSE06's gap. In our tests on 56 compounds of Tl, Pb or Bi, HSE06 without spin–orbit coupling missed the measured gap by 0.5 eV on average, and was usually too wide.", "Coordinates of k are in the reciprocal axes of the conventional cell.", "The remaining notes are on the crystal's structure and ground state.", "With spin–orbit coupling a gap in r²SCAN+rVV10 is usually too narrow, so it needn't be nearer the real one than the gap without."], "caution": "Some of these results are doubtful; see the notes after them.", "structure": {"cell": {"a": 7.026, "b": 4.039, "c": 7.328, "beta": 108.53}, "sites": [["Na", "1a", 0, 0, 0], ["Na", "1e", 0.5, 0.5, 0], ["Bi", "1f", 0, 0.5, 0.5], ["As", "1g", 0.5, 0, 0.5], ["Se", "2m", 0.2641, 0, 0.7359], ["Se", "2n", 0.2759, 0.5, 0.2753]], "relaxed_in": "r²SCAN+rVV10", "starting_structure": "a calculated one from the Alexandria database"}, "values": {"refractive_index_at_long_wavelengths": 3.4, "electronic_permittivity": 11.6, "refractive_index_at_589_nm": 4.41, "refractive_index_at_589_nm_by_polarisation": {"nearly perpendicular to the ab plane": 3.6, "at 8° from a": 4.58, "along b": 4.95}, "birefringence_at_long_wavelengths": 0.436, "birefringence_at_589_nm": 1.347, "abbe_number": null, "onset_of_direct_absorption_at_1_per_μm_eV": 1.8, "onset_above_band_gap_eV": 0.56, "onset_of_direct_absorption_at_10_per_μm_eV": 2.1, "direct_absorption_at_589_nm_per_μm": 10, "efficiency_of_an_ideal_solar_cell_0.5_μm_thick_by_direct_absorption_percent": 17.3}, "ground_state": {"method": "r²SCAN+rVV10", "program": "dft", "energy_above_hull_meV_per_atom": 49, "magnetic_order": "none"}, "notes_on_the_results": {"notes": ["Every transition is moved up by 0.31 eV, which makes the least direct gap 1.68 eV, as in HSE06. The band gap in HSE06 is 1.24 eV, and without phonons nothing is absorbed between the two.", "The transition across r²SCAN+rVV10's least direct gap, at the zone-boundary point k = (0, 0, 0.5), is weak: its Kane energy 2|p|²/m is 0.53 eV, as a mean over polarisations. The first transition at that point whose mean Kane energy is 1 eV or more lies 0.27 eV higher.", "Some polarisation reaches 1 per μm at 1.73 eV, and at 1.93 eV all of them do, a spread of 0.21 eV. The first polarisation lies at 31° from c and the last along b, 90° apart.", "Up to 9 eV, the mean ε₂, smoothed by 0.1 eV, has a peak of 23 at 3.7 eV.", "Light of 589 nm lies above the direct gap, so the index there is the real part of a complex one, which we haven't tested and which can change fast with the wavelength. The mean index rises by 0.6343 from 656 to 486 nm, for an Abbe number of 5.4, which doesn't count, since the crystal absorbs at or near those wavelengths.", "Sunlight (AM1.5G) offers 38.2 mA/cm² above the band gap of 1.24 eV, of which a film 500 nm thick on a mirror, with no reflection at its front, absorbs 20.3 by direct transitions. With only the radiative loss of a perfect absorber with that gap, a film's efficiency would be 17.3%. With so indirect a gap a real film also absorbs with a phonon's help, as silicon does, and could be far more efficient.", "Spin–orbit coupling, which is left out, narrows the least direct gap by 0.22 eV, and may move the onsets by as much.", "The remaining notes are on the crystal's structure and ground state.", "Spin–orbit coupling narrows the gap in r²SCAN+rVV10 little, if at all. In our tests on such compounds of Pb, Bi or Po, that gap was typically 20 to 30% narrower than HSE06's, which may itself be too wide."]}, "run_times": {"this_property": ["HSE06 single point with band energies (8 atoms, 80 k-points, bands at 7 k-points): 12 s on 16 vCPUs (AMD EPYC).", "r²SCAN+rVV10 single point with independent-particle optics (8 atoms, 96 k-points, 48-point k-mesh for the optics, 93 bands, k·p interpolation between the k-points): 70 s on 4 vCPUs (Intel Xeon).", "r²SCAN+rVV10 single point with independent-particle optics (8 atoms, 96 k-points, 1 k-point for the optics, 13 empty bands): 48 s on 4 vCPUs (Intel Xeon).", "Together these used 11 vCPU-minutes."]}}